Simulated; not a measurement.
{"material": "amorphous SiO₂/largely crystalline HfO₂ with an oxide layer of Mo, at 3.6×10¹⁴ cations/cm²", "family": "thinner and thicker dipole layers between amorphous silica and largely crystalline hafnia", "design": {"dopant": "Mo", "codopant": null, "share": 50, "cations": 4}, "added_cations_1e14_per_cm2": {"Mo": 3.63}, "method": "Learned potentials made this structure. NEP89 quenched the two films, and PET-MAD relaxed them, and then, with every mass set to 25 u, melted the middle of the stack at 5000 K, held it at 3200 K for 4.5 ps, cooled it to 1400 K in 9 ps and then to 100 K, and relaxed it. r²SCAN at 500 eV (PAW, Γ point, dipole correction) then relaxed it for up to 12 steps, towards 0.12 eV/Å. Atoms tagged 0 stayed where the potentials put them, and those tagged 2 moved as one body. The undoped stacks' and crystalline oxides' values were calculated beforehand in the DFT code, with the same PAW files. A threshold shift is the vacuum step of a blank, which is the same stack with a layer of HfO₂, less this stack's. The blank's layer has as many cations as this one. What HSE06 adds to the blank is taken from a blank with eight. No cell was tested for whether bonds still join the silica to the hafnia.", "check_against_measurements": "At this dose the method failed its check. With La, Al and Y, mean shifts from the blank were 0.165 V off, where predicting no shift gives 0.166, though the three came out in the measured order. From the stack with no layer, which wasn't the check's zero, they were 0.05 V off. The measured values were interpolated or scaled from other doses, and the other elements and quantities are unchecked at this one. No measured shift was compared for Mo.", "limits": "There is no silicon channel, gate metal or fixed charge, and the layer was put at the interface by hand. The potentials have no explicit long-range electrostatics. PET-MAD's energies favour large dipoles more than r²SCAN's do, so it probably exaggerates differences between layers. The slab's free faces can set its gap. The melt's height is fixed by an assumed volume for each oxide, which the added thickness mostly repeats.", "note": "This is one small glass. Its step scatters from glass to glass by 0.6 to 1.2 V, depending on the layer, so only the mean of many is a prediction. A state's shares are as the DFT code divides it among the atoms, and another division would give other shares.", "zero_of_the_shifts": "The blank only adds HfO₂ to HfO₂, which should shift nothing, yet its vacuum step lies 0.21 ± 0.05 V from that of the stack with no layer, for an unknown cause. So the zero of these shifts is unsure by about that much, and those from the blank were mostly more negative than the measured ones. This layer's mean shift is negative from the blank and positive from the stack with no layer, so the calculation doesn't show which way it moves a threshold.", "r2SCAN": {"vacuum_step_hafnia_less_silica_eV": -0.582, "slab_gap_eV": 2.315, "highest_filled_state_shares": {"Si": 0.0, "O": 0.95, "Hf": 0.04, "Mo": 0.0}, "lowest_empty_state_shares": {"Si": 0.01, "O": 0.39, "Hf": 0.03, "Mo": 0.58}, "threshold_shift_V": -0.58, "largest_force_left_eV_per_angstrom": 0.099, "dopants": {"Mo": {"effective_coordination_number": 3.79, "oxygen_bond_angstrom": 1.777, "share_of_its_oxygens_on_Si": 0.25, "share_of_its_oxygens_on_Hf": 0.5}}, "Si_O_Si_bridges": 45, "oxygens_on_one_Si": 6, "O_O_bonds": 0}, "structure_from_the_learned_potentials": {"cell_angstrom": [10.5, 10.5, 29.0], "elements": "Si Si O O Si O O Si O Si Si Si O O O O Si Si O O O O Si O O O O O Si O Si O O O O O Si O Si O Si O O O O O O O O O Si O Si Si Si Si O Si O O O O O Si Si O O O O O O Si O Hf O Hf O O O O O O O O O Hf O Hf Hf O O O O O O Hf Hf O Hf Hf O O O O O O Hf Hf O Hf Hf Hf O O Hf O Hf O O Hf O Hf O O Hf Hf O Hf O O O O O O Hf O O O O Hf O Hf O O Mo Mo O O O O O O O O O O O Mo Mo O", "tags": "0110000100011010001011010101101001010110101110000001011100011110110101012221211111212112122112121111211222211121222122222222121122211122112211111111111111111111", "positions_angstrom": [[4.136, 7.156, 6.513], [7.674, 8.996, 12.874], [7.75, 2.653, 11.462], [8.192, 3.64, 8.831], [0.783, 10.255, 6.165], [3.46, 0.611, 9.197], [5.888, 6.121, 8.731], [4.046, 6.558, 11.826], [10.328, 5.417, 8.11], [1.398, 2.364, 6.658], [1.23, 7.497, 6.084], [5.316, 7.718, 14.268], [8.642, 8.72, 14.171], [1.045, 3.868, 6.234], [2.508, 2.962, 10.104], [9.166, 0.664, 9.03], [3.33, 0.616, 7.589], [4.938, 7.411, 9.128], [4.985, 6.529, 13.145], [4.761, 0.127, 7.05], [5.704, 1.462, 12.772], [3.794, 8.358, 14.507], [5.347, 4.935, 7.709], [3.26, 1.148, 11.817], [4.253, 4.158, 8.618], [6.162, 8.803, 13.404], [7.31, 9.97, 7.266], [1.277, 6.202, 10.08], [9.016, 6.734, 11.148], [4.71, 5.647, 6.394], [8.576, 3.63, 10.414], [0.608, 2.029, 8.039], [0.932, 1.259, 5.529], [1.045, 0.789, 10.304], [3.703, 7.352, 8.072], [3.819, 5.175, 11.027], [5.804, 9.42, 7.334], [4.965, 2.905, 10.836], [2.451, 4.115, 13.78], [8.168, 1.87, 6.884], [10.427, 1.609, 9.45], [9.794, 10.191, 6.761], [7.369, 5.452, 17.477], [7.874, 0.06, 12.39], [2.519, 6.967, 12.273], [0.265, 6.257, 5.64], [1.03, 7.616, 7.713], [5.348, 8.243, 6.266], [2.071, 10.156, 7.183], [5.714, 8.797, 8.838], [7.937, 3.423, 7.258], [10.03, 2.894, 10.362], [8.584, 0.428, 7.508], [2.567, 1.332, 10.357], [3.867, 3.852, 10.118], [1.264, 6.039, 11.72], [6.418, 3.913, 7.081], [10.377, 4.962, 6.547], [2.784, 7.264, 5.656], [4.594, 7.553, 10.691], [10.306, 6.609, 12.132], [8.5, 5.184, 10.93], [7.332, 3.752, 19.46], [0.256, 6.779, 8.878], [4.419, 2.231, 12.216], [8.137, 5.576, 14.674], [2.973, 2.084, 6.96], [9.491, 7.369, 9.696], [0.846, 8.879, 5.314], [1.49, 4.601, 12.522], [8.918, 4.305, 6.303], [7.318, 1.586, 12.608], [3.534, 0.356, 23.622], [10.154, 7.354, 22.159], [6.02, 2.105, 21.859], [8.386, 5.597, 19.626], [6.018, 5.604, 21.866], [4.646, 7.314, 20.04], [7.159, 0.011, 15.545], [10.034, 4.287, 16.184], [7.328, 7.336, 19.447], [1.826, 5.489, 18.073], [0.769, 9.102, 21.866], [9.827, 5.578, 18.275], [0.767, 5.605, 21.872], [0.606, 7.215, 18.256], [9.866, 2.112, 18.109], [2.241, 2.105, 23.251], [2.967, 1.852, 16.203], [8.783, 3.853, 23.627], [8.744, 2.11, 21.663], [7.505, 0.257, 19.388], [9.948, 0.384, 20.039], [3.496, 2.111, 21.667], [4.708, 8.888, 17.926], [10.154, 3.854, 22.156], [3.308, 2.091, 19.534], [2.032, 3.011, 14.876], [0.605, 3.881, 18.476], [8.502, 1.936, 19.577], [6.019, 9.103, 21.864], [1.933, 0.266, 16.398], [9.846, 3.846, 20.078], [3.495, 9.102, 21.67], [3.532, 3.854, 23.625], [8.741, 5.603, 21.67], [2.24, 5.603, 23.256], [3.614, 9.173, 19.545], [0.943, 7.994, 14.19], [8.645, 9.129, 19.525], [2.24, 9.103, 23.254], [0.636, 0.482, 17.964], [8.783, 0.357, 23.617], [8.781, 7.354, 23.629], [7.489, 9.102, 23.252], [9.871, 7.3, 20.036], [10.157, 0.354, 22.15], [6.342, 3.853, 23.677], [3.492, 5.603, 21.669], [7.491, 2.105, 23.247], [3.531, 7.353, 23.624], [4.907, 0.355, 22.152], [6.344, 0.356, 23.677], [1.092, 3.852, 23.683], [3.296, 5.676, 19.524], [7.489, 5.603, 23.254], [7.644, 2.185, 14.13], [5.797, 3.907, 18.122], [1.094, 0.355, 23.677], [1.091, 7.356, 23.686], [6.341, 7.355, 23.679], [4.848, 1.307, 15.401], [2.124, 3.799, 19.877], [2.214, 0.231, 19.225], [4.903, 3.854, 22.152], [8.743, 9.1, 21.669], [4.683, 3.868, 19.915], [8.004, 7.843, 11.765], [0.769, 2.106, 21.864], [4.904, 7.352, 22.153], [4.344, 2.465, 17.771], [5.94, 7.408, 17.825], [4.768, 5.669, 18.009], [2.194, 7.587, 19.445], [2.3, 7.362, 14.927], [8.434, 9.407, 15.902], [9.673, 7.233, 16.344], [7.736, 8.703, 17.446], [3.818, 3.414, 13.161], [4.573, 0.444, 20.079], [10.332, 9.113, 18.272], [5.929, 7.364, 15.705], [2.652, 5.529, 14.648], [1.85, 2.36, 17.831], [1.984, 7.655, 16.612], [7.079, 2.186, 17.209], [9.733, 10.488, 16.224], [8.868, 5.596, 16.2], [6.413, 2.158, 15.565], [5.789, 3.772, 15.739]]}, "structure_after_r2SCAN": {"cell_angstrom": [10.5, 10.5, 29.0], "elements": "Si Si O O Si O O Si O Si Si Si O O O O Si Si O O O O Si O O O O O Si O Si O O O O O Si O Si O Si O O O O O O O O O Si O Si Si Si Si O Si O O O O O Si Si O O O O O O Si O Hf O Hf O O O O O O O O O Hf O Hf Hf O O O O O O Hf Hf O Hf Hf O O O O O O Hf Hf O Hf Hf Hf O O Hf O Hf O O Hf O Hf O O Hf Hf O Hf O O O O O O Hf O O O O Hf O Hf O O Mo Mo O O O O O O O O O O O Mo Mo O", "tags": "0110000100011010001011010101101001010110101110000001011100011110110101012221211111212112122112121111211222211121222122222222121122211122112211111111111111111111", "positions_angstrom": [[4.136, 7.156, 6.513], [7.537, 8.945, 12.695], [7.742, 2.626, 11.416], [8.192, 3.64, 8.831], [0.783, 10.255, 6.165], [3.46, 0.611, 9.197], [5.888, 6.121, 8.731], [3.977, 6.543, 11.78], [10.328, 5.417, 8.11], [1.398, 2.364, 6.658], [1.23, 7.497, 6.084], [5.255, 7.682, 14.155], [8.52, 8.61, 13.952], [1.045, 3.868, 6.234], [2.494, 2.937, 10.088], [9.166, 0.664, 9.03], [3.33, 0.616, 7.589], [4.938, 7.411, 9.128], [4.917, 6.461, 13.082], [4.761, 0.127, 7.05], [5.707, 1.591, 12.832], [3.747, 8.326, 14.426], [5.347, 4.935, 7.709], [3.282, 1.146, 11.815], [4.253, 4.158, 8.618], [6.026, 8.771, 13.223], [7.31, 9.97, 7.266], [1.267, 6.218, 10.06], [8.96, 6.725, 11.076], [4.71, 5.647, 6.394], [8.584, 3.612, 10.403], [0.608, 2.029, 8.039], [0.932, 1.259, 5.529], [1.046, 0.766, 10.301], [3.703, 7.352, 8.072], [3.735, 5.18, 10.97], [5.804, 9.42, 7.334], [4.948, 2.93, 10.835], [2.323, 4.107, 13.708], [8.168, 1.87, 6.884], [10.435, 1.597, 9.45], [9.794, 10.191, 6.761], [7.265, 5.301, 17.225], [7.736, 0.005, 12.204], [2.458, 6.963, 12.25], [0.265, 6.257, 5.64], [1.03, 7.616, 7.713], [5.348, 8.243, 6.266], [2.071, 10.156, 7.183], [5.714, 8.797, 8.838], [7.937, 3.423, 7.258], [10.04, 2.885, 10.356], [8.584, 0.428, 7.508], [2.566, 1.315, 10.364], [3.835, 3.844, 10.103], [1.195, 6.053, 11.688], [6.418, 3.913, 7.081], [10.377, 4.962, 6.547], [2.784, 7.264, 5.656], [4.541, 7.558, 10.672], [10.242, 6.648, 12.074], [8.492, 5.162, 10.897], [7.215, 3.594, 19.191], [0.256, 6.779, 8.878], [4.394, 2.279, 12.22], [8.017, 5.426, 14.405], [2.973, 2.084, 6.96], [9.465, 7.368, 9.64], [0.846, 8.879, 5.314], [1.392, 4.596, 12.43], [8.918, 4.305, 6.303], [7.324, 1.551, 12.552], [3.415, 0.203, 23.337], [10.035, 7.201, 21.873], [5.901, 1.952, 21.573], [8.276, 5.424, 19.353], [5.899, 5.45, 21.58], [4.562, 7.157, 19.72], [6.992, -0.187, 15.365], [9.896, 4.134, 15.919], [7.223, 7.164, 19.24], [1.709, 5.342, 17.776], [0.65, 8.949, 21.581], [9.712, 5.43, 17.995], [0.648, 5.452, 21.587], [0.486, 7.066, 18.024], [9.728, 1.969, 17.815], [2.122, 1.952, 22.965], [2.846, 1.693, 15.944], [8.664, 3.7, 23.342], [8.624, 1.956, 21.378], [7.388, 0.099, 19.132], [9.833, 0.243, 19.746], [3.377, 1.958, 21.381], [4.586, 8.747, 17.652], [10.035, 3.701, 21.87], [3.177, 1.923, 19.259], [1.886, 2.936, 14.709], [0.484, 3.728, 18.185], [8.372, 1.785, 19.293], [5.9, 8.95, 21.578], [1.788, 0.122, 16.091], [9.734, 3.692, 19.79], [3.376, 8.949, 21.385], [3.413, 3.701, 23.34], [8.622, 5.45, 21.385], [2.121, 5.45, 22.97], [3.48, 9.029, 19.262], [0.889, 8.09, 14.051], [8.545, 8.989, 19.266], [2.121, 8.95, 22.968], [0.496, 0.336, 17.664], [8.664, 0.204, 23.332], [8.662, 7.201, 23.343], [7.37, 8.949, 22.966], [9.764, 7.148, 19.762], [10.038, 0.201, 21.865], [6.222, 3.7, 23.391], [3.372, 5.45, 21.383], [7.372, 1.952, 22.962], [3.412, 7.2, 23.338], [4.788, 0.202, 21.867], [6.225, 0.203, 23.391], [0.972, 3.699, 23.397], [3.173, 5.513, 19.232], [7.37, 5.45, 22.968], [7.746, 1.998, 14.081], [5.677, 3.738, 17.856], [0.975, 0.202, 23.391], [0.972, 7.203, 23.401], [6.222, 7.202, 23.394], [4.711, 1.136, 15.2], [2.008, 3.66, 19.584], [2.092, 0.056, 18.921], [4.784, 3.701, 21.866], [8.624, 8.947, 21.383], [4.573, 3.709, 19.639], [7.862, 7.793, 11.589], [0.65, 1.953, 21.578], [4.785, 7.199, 21.867], [4.196, 2.339, 17.502], [5.81, 7.256, 17.681], [4.648, 5.501, 17.724], [2.083, 7.402, 19.216], [2.208, 7.381, 14.786], [8.294, 9.232, 15.705], [9.556, 7.087, 16.075], [7.643, 8.54, 17.265], [3.735, 3.461, 13.114], [4.44, 0.294, 19.789], [10.235, 8.959, 18.012], [5.94, 7.31, 15.538], [2.48, 5.516, 14.572], [1.719, 2.182, 17.577], [1.893, 7.636, 16.473], [6.914, 1.978, 17.023], [9.574, 10.342, 15.984], [8.74, 5.45, 15.936], [6.312, 1.95, 15.358], [5.738, 3.59, 15.475]]}, "run_times": ["melt and quench of 2 cells with the learned potential PET-MAD, 64 runs (160 atoms): 2,015 to 5,347 s each on 4 vCPUs (AMD EPYC, Intel Xeon).", "r²SCAN relaxation, 128 runs (160 atoms): 120 to 696 s each on 16 vCPUs (AMD EPYC, Intel Xeon).", "HSE06 single point, 4 runs (160 atoms): 704 to 788 s each on 16 vCPUs (AMD EPYC, Intel Xeon)."]}